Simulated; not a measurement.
{"material": "amorphous La₈₀Si₂₀ oxynitride with 32% N", "family": "amorphous high-κ oxides", "design": {"base": "La", "second": "Si", "second_percent": 20, "third": null, "third_percent": 0, "fourth": null, "fourth_percent": 0, "nitrogen": 32}, "nominal_atomic_percent": {"La": 33.62, "N": 18.55, "O": 39.42, "Si": 8.41}, "method": "One cell of this glass, which learned potentials quenched from the melt and DFT then relaxed. One cell's values scatter about the glass's. Springs kept the hot anions from pairing. So fast a quench leaves more disorder than a real glass has, and the composition may really crystallise or unmix. VASP then calculated the cells in r²SCAN+rVV10 at one k-point, without spin. A cell counts as relaxed if no force is over 0.15 eV/Å. A learned potential proposes how the ions follow a strain or a field, and directions in which it slides are pinned. That can leave one cell's modulus a fifth too high. The moduli are Voigt's averages, an upper bound. Neighbours are counted within 1.32 times the cation's usual distance to its three nearest anions, and their means are over the cations. The mean bond length averages each kind of bond's median. The formation energy is from the elements' crystals and molecules, whose runs had their own cutoff and k-meshes, with no correction. The electrons' responses are plain r²SCAN's. The spectrum is of independent electrons on a finer mesh, with the empty bands raised by HSE06's shift. Tauc's line is fitted where α is 30,000 to 200,000 per cm, and no gap is given where it ends well below the cells' lowest transitions. The index is at 633 nm, from ε∞ in a finite field, with that spectrum's dispersion.", "check_against_measurements": {"summary": "Against measurements on dense films and bulk glasses of oxides and oxynitrides, this method's mean error, and its root-mean-square error in a change, were: density 1% low and 5% (45 cases); Young's modulus 18% low and 21% (29 cases); index 1% high and 3% (34 cases); dielectric constant κ 3% low and 37% (76 cases); Tauc gap 13% low and 23% (31 cases, and 1 with no value). Over amorphous materials of all sorts, they were 1% high and 2% for 50 bond lengths, and 1% high and 13% for 53 coordination numbers. No formation energy or thermal conductivity was compared.", "properties": {"density": {"bar": "met", "least_change_taken_as_resolved": "12%"}, "Young's modulus": {"bar": "missed, with an error in a change of 21% (23% among films), against a bar of 11% and 64% for predicting no change", "least_change_taken_as_resolved": "26%"}, "refractive index": {"bar": "missed, with an error in a change of 4.1% among films, against a bar of 3.5% and 19% for predicting no change", "least_change_taken_as_resolved": "7%"}, "dielectric constant κ": {"bar": "missed, with an error in a change of 37% (45% among films), against a bar of 15% and 90% for predicting no change", "least_change_taken_as_resolved": "57%"}, "Tauc gap": {"bar": "missed, with an error in a change of 23%, against a bar of 9% and 39% for predicting no change", "least_change_taken_as_resolved": "26%"}, "mean bond length": {"bar": "missed, with an error in a change of 2.7% among films, against a bar of 2% and 22% for predicting no change", "least_change_taken_as_resolved": "4%"}, "mean coordination number": {"bar": "missed, with an error in a change of 13% (15% among films), against a bar of 10% and 69% for predicting no change", "least_change_taken_as_resolved": "17%"}}}, "known_limit": "In the comparison with measurements, five of nine films with much La or Zr had a calculated κ of 1.6 to 1.8 times the measured one, though two of LaLuO₃ had a third too little. So a rise in κ that comes from adding either may not be real.", "atoms_in_the_cell": {"La": 33, "N": 19, "O": 39, "Si": 9}, "density_g_per_cm3": 5.658, "youngs_modulus_gpa": 70.888, "mean_coordination": 5.786, "mean_bond_length_angstrom": 2.368, "formation_energy_ev_per_atom": -2.829, "bulk_modulus_gpa": 68.254, "shear_modulus_gpa": 26.712, "failures": [], "structure_from_the_learned_potential": {"cubic_cell_side_angstrom": 11.914, "positions_angstrom": {"La": [[1.209, 7.427, 6.454], [11.38, 10.723, 5.665], [3.616, 9.608, 7.861], [5.094, 6.967, 4.657], [3.226, 5.75, 1.97], [2.837, 9.986, 4.406], [8.663, 8.608, 4.137], [7.502, 1.51, 0.45], [2.202, 0.858, 10.817], [0.883, 1.656, 2.943], [6.101, 11.474, 5.187], [4.379, 0.776, 2.046], [5.344, 11.275, 10.25], [10.564, 5.097, 7.756], [2.431, 9.595, 0.536], [9.481, 1.669, 5.355], [10.686, 3.814, 11.28], [10.363, 5.361, 3.816], [8.317, 11.327, 8.897], [6.37, 3.188, 3.588], [3.946, 5.421, 7.718], [2.474, 1.176, 6.2], [5.018, 7.675, 10.735], [6.592, 2.368, 7.473], [11.696, 9.465, 9.244], [7.278, 5.82, 1.293], [10.866, 11.804, 0.317], [5.087, 3.504, 10.767], [1.433, 6.325, 10.304], [11.381, 1.225, 8.607], [5.922, 9.461, 2.001], [10.75, 7.798, 0.734], [7.37, 5.672, 8.914]], "N": [[3.897, 11.232, 6.153], [9.308, 6.602, 5.707], [4.41, 4.61, 3.712], [8.737, 10.096, 1.761], [1.907, 3.21, 4.584], [3.817, 10.511, 2.42], [2.89, 4.202, 9.753], [10.557, 2.94, 3.678], [4.335, 1.827, 4.267], [9.651, 1.47, 10.663], [0.103, 3.766, 9.151], [8.934, 4.077, 9.614], [9.322, 0.931, 2.062], [6.734, 0.064, 2.581], [5.703, 4.256, 8.599], [1.877, 1.646, 8.621], [6.985, 1.837, 9.913], [6.426, 8.944, 4.303], [9.088, 11.172, 4.4]], "O": [[9.051, 3.637, 1.433], [3.225, 7.259, 8.91], [7.546, 8.27, 0.094], [0.654, 8.52, 11.116], [10.262, 10.812, 7.854], [7.202, 1.792, 5.29], [4.773, 9.593, 11.846], [2.59, 5.692, 5.619], [11.548, 1.026, 6.3], [0.132, 11.587, 10.222], [0.334, 8.509, 4.531], [3.047, 7.067, 0.044], [0.488, 9.016, 1.983], [1.263, 11.758, 4.494], [6.659, 11.839, 7.55], [2.866, 2.908, 2.179], [2.504, 7.713, 3.153], [7.469, 10.941, 11.336], [6.515, 6.217, 6.475], [5.642, 9.246, 9.124], [1.267, 0.099, 0.977], [4.485, 1.171, 11.549], [8.283, 4.277, 6.662], [2.119, 3.818, 7.185], [9.733, 9.638, 11.13], [1.08, 9.645, 7.238], [7.49, 5.225, 4.194], [0.24, 6.484, 2.679], [11.855, 6.997, 8.404], [11.337, 2.32, 1.161], [11.391, 5.938, 11.625], [6.201, 3.379, 1.159], [3.499, 8.163, 6.028], [3.038, 10.775, 10.111], [9.188, 6.896, 2.383], [0.096, 5.0, 5.828], [6.34, 5.678, 11.056], [5.367, 6.888, 2.062], [8.948, 1.773, 8.029]], "Si": [[9.988, 2.492, 2.165], [8.331, 9.711, 0.127], [3.439, 3.205, 3.767], [7.908, 5.63, 5.758], [1.741, 3.34, 8.815], [0.88, 7.908, 3.101], [8.606, 2.379, 9.624], [8.447, 11.525, 2.791], [1.612, 4.396, 5.7]]}}, "structure_relaxed_by_dft": {"cubic_cell_side_angstrom": 11.889, "positions_angstrom": {"La": [[1.251, 7.418, 6.488], [11.338, 10.661, 5.649], [3.669, 9.609, 7.837], [5.024, 6.939, 4.614], [3.286, 5.664, 1.883], [2.795, 9.951, 4.383], [8.643, 8.587, 4.208], [7.484, 1.496, 0.449], [2.177, 0.886, 10.811], [0.873, 1.657, 2.933], [6.058, 11.438, 5.126], [4.361, 0.78, 2.041], [5.323, 11.278, 10.232], [10.517, 5.126, 7.732], [2.436, 9.583, 0.528], [9.453, 1.664, 5.313], [10.618, 3.832, 11.233], [10.39, 5.406, 3.845], [8.244, 11.213, 8.847], [6.377, 3.184, 3.574], [3.957, 5.454, 7.71], [2.449, 1.168, 6.197], [5.036, 7.667, 10.747], [6.518, 2.309, 7.429], [11.686, 9.457, 9.242], [7.322, 5.816, 1.301], [10.811, 11.803, 0.315], [5.066, 3.504, 10.742], [1.41, 6.315, 10.302], [11.335, 1.228, 8.579], [5.953, 9.462, 1.993], [10.765, 7.832, 0.769], [7.347, 5.62, 8.887]], "N": [[3.841, 11.201, 6.103], [9.262, 6.588, 5.759], [4.411, 4.606, 3.708], [8.813, 10.136, 1.71], [1.905, 3.198, 4.607], [3.866, 10.498, 2.476], [2.873, 4.221, 9.785], [10.542, 3.016, 3.678], [4.332, 1.828, 4.265], [9.612, 1.456, 10.637], [0.092, 3.776, 9.125], [8.883, 4.032, 9.56], [9.316, 0.986, 2.125], [6.744, 0.058, 2.54], [5.688, 4.23, 8.562], [1.882, 1.656, 8.607], [6.935, 1.785, 9.886], [6.428, 8.928, 4.287], [9.066, 11.144, 4.399]], "O": [[9.006, 3.664, 1.41], [3.158, 7.28, 8.875], [7.564, 8.255, 0.112], [0.664, 8.529, 11.129], [10.209, 10.734, 7.829], [7.177, 1.757, 5.26], [4.764, 9.599, 11.829], [2.64, 5.684, 5.63], [11.5, 0.992, 6.285], [0.111, 11.597, 10.218], [0.306, 8.341, 4.532], [3.038, 7.069, 0.039], [0.599, 8.97, 2.041], [1.23, 11.727, 4.448], [6.58, 11.759, 7.519], [2.846, 2.925, 2.184], [2.57, 7.583, 3.219], [7.46, 10.91, 11.313], [6.452, 6.183, 6.436], [5.673, 9.221, 9.122], [1.265, 0.112, 1.0], [4.479, 1.184, 11.541], [8.239, 4.24, 6.622], [2.131, 3.844, 7.206], [9.726, 9.608, 11.052], [1.07, 9.653, 7.196], [7.49, 5.23, 4.159], [0.294, 6.401, 2.587], [11.822, 7.016, 8.4], [11.304, 2.356, 1.139], [11.219, 5.988, 11.5], [6.156, 3.344, 1.172], [3.529, 8.147, 6.051], [3.026, 10.786, 10.091], [9.2, 6.915, 2.399], [0.129, 5.035, 5.852], [6.315, 5.658, 11.04], [5.387, 6.863, 1.996], [8.895, 1.721, 7.993]], "Si": [[9.97, 2.55, 2.169], [8.353, 9.698, 0.11], [3.429, 3.208, 3.782], [7.866, 5.609, 5.745], [1.737, 3.355, 8.819], [0.948, 7.791, 3.11], [8.553, 2.335, 9.582], [8.46, 11.512, 2.784], [1.64, 4.403, 5.708]]}}, "run_times": ["melt and quench on the learned potential PET-MAD-S 1.6 (with VASP's single points, to correct its pressure), 6 runs (100 to 102 atoms): 7,556 to 8,958 s each on 4 vCPUs (AMD EPYC).", "r²SCAN+rVV10 relaxation in VASP, 6 runs (100 to 102 atoms): 513 to 2,662 s each on 16 vCPUs (AMD EPYC, Intel Xeon).", "r²SCAN response to a field in VASP, 4 runs (100 to 102 atoms): 2,534 to 4,702 s each on 16 vCPUs (AMD EPYC, Intel Xeon).", "r²SCAN+rVV10 force constants in VASP, 4 runs (100 to 102 atoms): 1,033 to 2,000 s each on 16 vCPUs (Intel Xeon).", "r²SCAN+rVV10 elastic constants in VASP, 6 runs (100 to 102 atoms): 1,770 to 2,885 s each on 16 vCPUs (AMD EPYC, Intel Xeon).", "HSE06 levels in VASP, 4 runs (100 to 102 atoms): 316 to 801 s each on 16 vCPUs (AMD EPYC, Intel Xeon).", "r²SCAN optical spectrum in VASP, 4 runs (100 to 102 atoms): 1,614 to 2,382 s each on 16 vCPUs (AMD EPYC)."]}